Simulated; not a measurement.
{"formula": "CsCdInBr6", "space_group": "P312", "property": "effective masses", "method": {"name": "r²SCAN+rVV10 without spin–orbit coupling or phonons, as the bare bands' conductivity masses, averaged over each edge's carriers at 300 K", "program": "Our DFT code and BoltzTraP2 26.3.1", "known_error": "We have no test on bands as narrow as its holes', whose masses depend strongly on the functional, and whose real carriers often hop as small polarons, while in our tests the electrons' masses of 12 semiconductors were 8% off HSE06's."}, "notes": ["A carrier's mass is the harmonic mean over directions.", "The distance to the next band is the least at one k-point, among the states within 0.1 eV of the edge.", "Spin–orbit coupling on its heavy atoms can change the masses markedly.", "Values are capped at 50 mₑ. A heavier mass is only rough, and the interpolation's noise can make it far too light.", "Coordinates of k are in the reciprocal axes of the conventional cell.", "The remaining notes are on the crystal's structure and ground state.", "The gap of a halide in r²SCAN+rVV10 is typically 25 to 35% too narrow, by our tests."], "values": {"electron_mass_mₑ": 0.73, "electron_masses_by_direction_mₑ": {"in the ab plane": 0.75, "along c": 0.69}, "electron_density_of_states_mass_mₑ": 0.67, "effective_density_of_conduction_states_at_300_K_per_cm3": 1.4e+19, "conduction_bottom_at": "Γ", "distance_to_the_next_conduction_band_eV": 1.11, "hole_mass_mₑ": 4.4, "hole_masses_by_direction_mₑ": {"in the ab plane": 3.0, "along c": "over 50"}, "hole_density_of_states_mass_mₑ": 15, "effective_density_of_valence_states_at_300_K_per_cm3": 1.4e+21, "valence_top_at": "near k = (0.22, −0.11, 0.11)", "distance_to_the_next_valence_band_eV": 0.0}, "structure": {"cell": {"a": 6.992, "c": 8.135}, "sites": [["Cs", "1a", 0, 0, 0], ["Cd", "1d", "1/3", "2/3", 0.5], ["In", "1f", "2/3", "1/3", 0.5], ["Br", "6l", 0.3676, 0.0087, 0.6928]], "relaxed_in": "r²SCAN+rVV10", "starting_structure": "a calculated one from the Alexandria database"}, "ground_state": {"method": "r²SCAN+rVV10", "program": "our DFT code", "energy_above_hull_meV_per_atom": 50, "magnetic_order": "none"}, "repeats": [{"of": "a calculation of effective masses", "report": ["Carrier masses, on the structure that our DFT code relaxed, by BoltzTraP2 on VASP's bands in r²SCAN+rVV10 without spin–orbit coupling, whose gap is 3.30 eV. They are averaged over the carriers in all of a band edge's valleys at 300 K, with one relaxation time. Below, k is in the reciprocal axes of the conventional cell.", "Electrons, whose edge lies at Γ: 0.74 mₑ in the ab plane and 0.69 along c, with a harmonic mean of 0.73. Their density-of-states mass, with all bands and valleys, is 0.66 mₑ. At the edge's own wavevector, the next band lies 1.15 eV higher. Among the states within 0.1 eV of the edge, that vertical distance falls to about 1.11 eV.", "Holes, whose edge lies at a point near k = (0.22, −0.11, 0.11): 3.03 mₑ in the ab plane and 68 along c, with a harmonic mean of 4.45. Their density-of-states mass, with all bands and valleys, is 14.6 mₑ. At the edge's own wavevector, the next band lies 0.08 eV lower. Among the states within 0.1 eV of the edge, that vertical distance falls to zero.", "A mass over 50 mₑ is only rough, and the interpolation's noise can make it far too light.", "Each run chooses its own uniform k-mesh, which here has 180 points, so part of any difference from another run may be the mesh's."], "run_times": {"this_calculation": ["BoltzTraP2, band interpolation and Boltzmann transport (9 atoms, 7 bands, 409 irreducible k-points): 6 s on 4 vCPUs (AMD EPYC)."]}}], "notes_on_the_results": {"notes": ["Holes, whose edge lies at a point near k = (0.22, −0.11, 0.11): 3.00 mₑ in the ab plane and 69 along c, with a harmonic mean of 4.40. Their density-of-states mass, with all bands and valleys, is 14.5 mₑ. At the edge's own wavevector, the next band lies 0.08 eV lower. Among the states within 0.1 eV of the edge, that vertical distance falls to zero."]}, "run_times": {"this_property": ["Our DFT code, r²SCAN+rVV10 single point with band energies, 2 runs (9 atoms, 48 k-points): 10 s (bands at 1 k-point) and 17 s (bands at 27 k-points) on 4 vCPUs (Intel Xeon).", "Our DFT code, r²SCAN+rVV10 single point with band energies, 4 runs (9 atoms, 48 k-points): from 7 s (bands at 161 k-points) to 11 s (bands at 320 k-points) on 16 vCPUs (AMD EPYC), summing to 38 s.", "BoltzTraP2, band interpolation and Boltzmann transport (9 atoms, 7 bands, 409 irreducible k-points): 5 s on 4 vCPUs (AMD EPYC).", "Together these used 12 vCPU-minutes."]}}